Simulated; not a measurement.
{"formula": "BaCa3Pd", "space_group": "Pm-3m", "property": "orbital make-up of the electronic states", "method": {"name": "r²SCAN, with Löwdin's projections of the states", "program": "our DFT code", "known_error": "In our tests on 61 crystals, our DFT code and VASP agreed within 0.05 eV on a centre and 1 point on a share nine times in ten, but another choice of orbitals often changes a share by 10 to 60% of itself, and typically moves a centre by 0.1 eV, or by 0.3 for an early metal's d and 0.7 for a metal's p."}, "notes": ["Our DFT code projects the states on free atoms' orbitals, made orthogonal by Löwdin's method, and our own script averages over energy, so counts and shares are approximate.", "The remaining notes are on the crystal's structure and ground state.", "r²SCAN can give a metal moments that are too large, or that the real one lacks, and can choose the wrong order."], "caution": "Some of these results are doubtful; see the notes after them.", "values": {"filled_shells": null, "shares_at_the_fermi_level_percent": null}, "structure": {"cell": {"a": 5.804}, "sites": [["Ba", "1a", 0, 0, 0], ["Ca", "3c", 0, 0.5, 0.5], ["Pd", "1b", 0.5, 0.5, 0.5]], "relaxed_in": "r²SCAN", "starting_structure": "a calculated one from the Alexandria database"}, "ground_state": {"method": "r²SCAN", "program": "our DFT code", "energy_above_hull_meV_per_atom": 21, "magnetic_order": "ferromagnetic"}, "notes_on_the_results": {"notes": ["A run for this analysis departs from the ground state's: a moment differs by 0.27 μB. So one of the two isn't converged, or they are in different states. For that reason its figures, which follow, don't count as the crystal's values. Filled states per atom, of the shells that this analysis covers, with their centre, and in brackets their mean energies around the 10% and the 90% mark: Ba 5p, 6.0 electrons at −14.78 eV (−14.86 to −14.70); Pd 4d, 9.7 electrons at −3.05 eV (−3.21 to −2.90). Energies are from the Fermi level, and states are counted down to −12 eV, or −17 for Ba 5p. A shell may have gaps between its marks, and a little weight in a distant band can pull either one far out.", "A run for this analysis departs from the ground state's: a moment differs by 0.27 μB. So one of the two isn't converged, or they are in different states. For that reason its figures, which follow, don't count as the crystal's values. States at the Fermi level, per eV and per atom of each element: Ba 5d 1.219, Ca 3d 0.442 and Pd 4d 0.049. So the states there are 33% Ba 5d, 35% Ca 3d, 1% Pd 4d and 31% in other orbitals. The d shells of Ba and Ca are wide enough to take in part of their neighbours' states, so their shares can be too high. All the states, of both spins, per eV and atom: 0.750 at the Fermi level. Below it they average 0.600 over 0.3 eV and 0.653 over 1.5 eV, and above it 0.689 and 1.119. Within 1.5 eV of the Fermi level, and averaged over about 0.1 eV, that density is highest (1.74) at +1.15 eV. It is lowest (0.48) at −0.30 eV."]}, "run_times": {"this_property": ["Our DFT code, r²SCAN single point with density of states, 2 runs (5 atoms, 6×6×6 k-mesh, 12×12×12 k-mesh for the density of states, spin-polarised): 39 to 41 s each on 4 vCPUs (AMD EPYC).", "Our DFT code, r²SCAN single point with density of states, 4 runs (5 atoms, 9×9×9 k-mesh, 12×12×12 k-mesh for the density of states, spin-polarised): 20 to 26 s each on 16 vCPUs (AMD EPYC), summing to 87 s.", "Together these used 29 vCPU-minutes.", "Of these, the runs added for the analysis of the shells (methods run: r²SCAN) used 15 vCPU-minutes.", "Of these, the runs added for the analysis of the Fermi level (methods run: r²SCAN) used 13 vCPU-minutes.", "A calculation may also rest on runs that weren't added for it."]}}